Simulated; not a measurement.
{"formula": "LaRhAu2", "space_group": "I4/mmm", "property": "Bader charges", "method": {"name": "r²SCAN, with Bader's analysis of the density", "program": "our DFT code", "known_error": "In our tests on over 100 crystals, our DFT code's and VASP's mean charges of an element differed by 0.01 e in the median, and by about 0.3 e at most, in perchlorates, where our DFT code's match a calculation with all the electrons."}, "notes": ["A Bader charge is not an oxidation state: in a salt it's usually smaller, and in an alloy it also counts how the atoms share the space.", "Our own script averages the atoms' charges, and gives any maximum of the density on a bond between two like atoms of a non-metal or metalloid to those atoms.", "Electrons between the atoms, as in an electride, count as an atom's unless the density has a maximum there.", "The values leave out spin–orbit coupling."], "structure": {"cell": {"a": 4.035, "c": 9.734}, "sites": [["La", "2a", 0, 0, 0], ["Rh", "2b", 0, 0, 0.5], ["Au", "4d", 0, 0.5, 0.25]], "relaxed_in": "r²SCAN", "starting_structure": "a calculated one from the Alexandria database"}, "values": {"mean_charges_e": {"La": 1.48, "Rh": -0.54, "Au": -0.47}, "mean_basin_volumes_Å3": {"La": 18.3, "Rh": 19.3, "Au": 20.8}}, "ground_state": {"method": "r²SCAN", "program": "our DFT code", "energy_above_hull_meV_per_atom": 87, "magnetic_order": "none"}, "run_times": {"this_property": ["Our DFT code, r²SCAN single point with Bader charges (4 atoms, 3,087 k-points): 13 s on 4 vCPUs (AMD EPYC)."]}}